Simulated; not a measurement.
{"formula": "NaPtAlO4", "space_group": "Imma", "property": "band gap", "method": {"name": "HSE06, without phonons or spin–orbit coupling, but for the values that name the coupling", "program": "dft", "known_error": "We have no test on such crystals, and in our tests on nine compounds of Pd, Pt or Ir without moments, none an oxide, fluoride or chloride, HSE06 missed the measured gap by 0.3 eV on average, either way."}, "notes": ["If this gap lies between the filled and the empty d levels of Pt, excitations within that shell can absorb light far below it.", "The change that spin–orbit coupling makes to the gap is from HSE06 made self-consistent with it.", "Coordinates of k are in the reciprocal axes of the conventional cell."], "structure": {"cell": {"a": 5.771, "b": 6.319, "c": 8.535}, "sites": [["Na", "4e", 0, 0.25, 0.6465], ["Pt", "4a", 0, 0, 0], ["Al", "4c", 0.25, 0.25, 0.25], ["O", "8h", 0, 0.0512, 0.2369], ["O", "8i", 0.2206, 0.25, 0.0238]], "relaxed_in": "r²SCAN", "starting_structure": "a calculated one from the Alexandria database"}, "values": {"band_gap_eV": 3.66, "gap_type": "indirect, but nearly direct", "valence_top_at": "Γ", "conduction_bottom_at": "zone-boundary point k = (0, 0, 1)", "least_direct_gap_eV": 3.69, "least_direct_gap_at": "zone-boundary point k = (0, 0, 1)", "band_gap_with_spin_orbit_eV": 3.65, "gap_type_with_spin_orbit": "direct, or nearly so", "least_direct_gap_with_spin_orbit_eV": 3.65}, "ground_state": {"method": "r²SCAN", "program": "dft", "energy_above_hull_meV_per_atom": 0, "band_gap_eV": 2.34, "band_gap_with_spin_orbit_eV": 2.29, "magnetic_order": "none"}, "run_times": {"this_property": ["HSE06 single point with band energies, 2 runs (14 atoms): 6 s (3×3×3 k-mesh, bands at 1 k-point) and 12 s (4×4×4 k-mesh, bands at 4 k-points) on 16 vCPUs (AMD EPYC).", "HSE06+SOC single point with band energies (14 atoms, 3×3×3 k-mesh, bands at 1 k-point): 24 s on 16 vCPUs (AMD EPYC).", "Together these used 11 vCPU-minutes."]}}